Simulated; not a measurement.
{"formula": "LuY7O12", "space_group": "I2_12_12_1", "property": "band gap under pressure", "method": {"name": "r²SCAN, from cells of slightly less and more volume with the shape and atoms relaxed, at 0 K", "program": "dft", "known_error": "In our tests of r²SCAN on nine mostly stiff crystals without moments, the gap's dE/d ln V was on average 1.0 eV from the measured one and its dE/dP 7 meV per GPa, though a soft crystal's error per GPa can be many times that."}, "notes": ["The remaining notes are on the crystal's structure and ground state.", "The gap in r²SCAN is typically 20 to 30% too narrow, by our tests."], "structure": {"cell": {"a": 10.577, "b": 10.575, "c": 10.584}, "sites": [["Lu", "4a", 0.033, 0, 0.25], ["Y", "4a", 0.5325, 0, 0.25], ["Y", "4b", 0.25, 0.0313, 0], ["Y", "4b", 0.25, 0.5325, 0], ["Y", "4c", 0, 0.25, 0.4664], ["Y", "4c", 0, 0.25, 0.9685], ["Y", "8d", 0.2485, 0.2502, 0.2491], ["O", "8d", 0.1069, 0.1487, 0.1215], ["O", "8d", 0.1101, 0.3478, 0.6199], ["O", "8d", 0.1181, 0.3929, 0.3466], ["O", "8d", 0.1205, 0.1093, 0.8487], ["O", "8d", 0.1512, 0.1199, 0.3894], ["O", "8d", 0.1518, 0.3796, 0.8912]], "relaxed_in": "r²SCAN", "starting_structure": "a guess, made by putting other elements into another crystal's structure, and relaxing or resizing it with learned potentials"}, "values": {"gap_slope_with_pressure_meV_per_GPa": 21.5, "gap_slope_with_log_volume_eV": -3.24, "least_direct_gap_slope_with_log_volume_eV": -3.31, "hydrostatic_bulk_modulus_GPa": 151}, "ground_state": {"method": "r²SCAN", "program": "dft", "energy_above_hull_meV_per_atom": 1, "band_gap_eV": 4.54, "magnetic_order": "none"}, "notes_on_the_results": {"notes": ["With 2% less and more volume (steps of 0.02 in ln V), and the shape and atoms relaxed, the pressure changes by +3.15 and −2.89 GPa, which is a bulk modulus of 151 GPa. Each 1% of volume changes a by 0.34%, b by 0.33% and c by 0.33%.", "The r²SCAN gap changes by +64 meV when squeezed and by −66 meV when stretched, so dE/d ln V is −3.24 eV and dE/dP is 21.5 meV per GPa.", "The least direct gap changes by +65 meV when squeezed and by −68 meV when stretched, so its dE/d ln V is −3.31 eV and its dE/dP is 21.9 meV per GPa."]}, "run_times": {"this_property": ["r²SCAN relaxation in a fixed cell, 6 runs (40 atoms, 72 k-points): from 62 s (3 steps) to 85 s (4 steps) on 16 vCPUs (AMD EPYC), summing to 7.2 min.", "r²SCAN single point with band energies, 3 runs (40 atoms, 3×3×3 k-mesh, bands at 12 k-points): 21 to 24 s each on 16 vCPUs (AMD EPYC), summing to 69 s.", "Together these used 2.2 vCPU-hours."]}}